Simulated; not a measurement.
{"formula": "FeGe", "space_group": "P2_13", "property": "dilute substitutional solute", "of": {"solute": "Ga"}, "method": {"name": "r²SCAN supercell, relaxed in a fixed cell and corrected for its strain", "program": "dft", "known_error": "In pure non-magnetic metals, plain r²SCAN missed 22 measured heats of solution by 0.13 eV on average and up to 0.5, 32 changes of volume by 0.6 Å³ and up to 3.8, with transition metals' the worst, and 18 bindings with a vacancy by 0.07 eV and up to 0.2, and all three heats at saturation were 0.3 to 0.7 eV too high; no compound was checked; no magnet was checked in this functional."}, "notes": ["One atom of Ga took the place of one of Ge or Fe in an antiferromagnetic supercell of 64 atoms that repeats every 9.6 Å, and the atoms were relaxed in the fixed cell. Each of two unlike sites was calculated.", "The remaining notes are on the crystal's structure and ground state.", "A real form can lie above another if it is made at high pressure or temperature. DFT can also misrank two forms, as r²SCAN puts rutile above anatase, and hcp Co above bcc.", "r²SCAN puts the magnetic metals Cr, Fe and Co too low in energy beside many of their compounds, so one that has been made can seem unstable, most of all where that element is among its competing phases.", "r²SCAN can give a metal moments that are too large, or that the real one lacks, and can choose the wrong order."], "caution": "The crystal's structure or ground state is in some doubt; see the notes after the results.", "values": {"replaces": "Ge", "heat_of_solution_from_its_element_eV": -0.3, "chemical_potential_of_the_replaced_atom_for_that_heat_from_its_element_eV": 0.0, "heat_of_solution_at_saturation_eV": -0.08, "change_of_volume_Å3_per_solute_atom": 0.5}, "structure": {"cell": {"a": 4.723}, "sites": [["Fe", "4a", 0.1146, 0.1146, 0.1146], ["Ge", "4a", 0.4074, 0.4074, 0.4074]], "relaxed_in": "r²SCAN", "starting_structure": "a measured one from the Crystallography Open Database"}, "ground_state": {"method": "r²SCAN", "program": "dft", "energy_above_hull_meV_per_atom": 164, "magnetic_order": "antiferromagnetic"}, "notes_on_the_results": {"notes": ["Its heat of solution on Ge is −0.30 eV, counted from α-Ga (space group Cmce), so dissolving it gives off heat. By these energies the host lies above a mixture of other phases, and so can't grow in equilibrium. The conditions that those would set stand in for its growth, with a chemical potential, counted from the element at 0 K, of 0.00 eV for Ge. The heat would be 1.27 eV on Fe. At saturation the heat on Ge is −0.08 eV, with chemical potentials, counted from the elements at 0 K, of −0.22 eV for Ga and 0.00 eV for Ge, in equilibrium with solid Fe₃Ge from the Materials Project and solid Fe₆GaGe (structure by analogy). That heat depends on how stable solid Fe₆GaGe really is, for which only a predicted structure was used. With little or no cost even then, it may dissolve far beyond the dilute limit, or form a compound that isn't listed. The host lies 164 meV per atom above its competing phases of other formulas, and is taken as level with them for the chemical potentials, which is a convention: setting them by the host and some of those phases could move a heat by many times that much. Such a host may gain by merely losing an atom of Ge, so this heat doesn't show that the Ga is bound in the empty site.", "With the Ga on Ge, relaxing moves the nearest atoms: 7 Fe by 0.03 Å outwards on average; 2 Ge by 0.05 Å inwards. The Ga ends 0.02 Å off the site, and as nearest neighbours has 7 Fe at 2.44 to 2.70 Å and 4 Ge at 2.76 to 2.93 Å. By the cell's stress and the host's bulk modulus, each atom of Ga would swell the crystal by 0.5 Å³, or 4% of a mean atom's volume. The Ga has next to no moment.", "On Fe the Ga would change the volume by +6.6 Å³, and has 7 Ge at 2.61 to 2.69 Å and 6 Fe at 2.69 to 3.04 Å.", "No site between the atoms was calculated. Each cell was relaxed again after the Ga had been pushed 0.3 Å off its place, so that no symmetry could hold it. That gained no more than 0.02 eV. A lower form may still have been missed. Zero-point motion and the entropy of vibrations are left out.", "The remaining notes are on the crystal's structure and ground state.", "Another structure of this formula, one from the Materials Project in space group P6/mmm, lies 105 meV per atom below the crystal.", "In its magnetic order, a distortion strains the crystal by up to 1.7% and shifts atoms by up to 0.09 Å, which is averaged out in the structure that is given."]}, "run_times": {"this_property": ["Choice of a supercell: 3 s on 16 vCPUs (AMD EPYC).", "r²SCAN single point (8 atoms, 1,536 k-points, spin-polarised): 47 s on 16 vCPUs (AMD EPYC).", "r²SCAN single point, 2 runs (8 atoms, 1,536 k-points, spin-polarised): 1.9 to 2.6 min each on 4 vCPUs.", "r²SCAN single point, 2 runs (64 atoms, 192 k-points, spin-polarised): 9.3 to 11 min each on 32 vCPUs (AMD EPYC).", "r²SCAN relaxation in a fixed cell, 6 runs (64 atoms, 3×3×3 k-mesh, spin-polarised): from 3.5 min (4 steps) to 4.9 min (6 steps) on 16 vCPUs (AMD EPYC), summing to 24 min.", "Together these used 18 vCPU-hours.", "Its runs, timed or not, include those on the perfect crystal, but not any shared ones behind its elements' energies and its competing phases."]}}